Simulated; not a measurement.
{"material": "NiAl(110) on K-ended KMgF₃(001) (cubic perovskite structure)", "family": "metal films on oxides and halides", "design": {"metal": "NiAl(110)", "substrate": "KMgF3(001):K"}, "interface": "NiAl(110) on K-ended KMgF₃(001) (cubic perovskite structure)", "metal_structure": "caesium chloride", "model": "A clean film on a clean face, at 0 K. It is strained to a common cell with at least six of its atoms to a layer, and never to a smaller one or a multiple of that, even where the two lattices match, so it usually meets the face at many different sites. The work of adhesion is the work to part them, or twice the metal's surface energy if that is less. The contact angle follows from it by the Young–Dupré equation.", "method": "r²SCAN+rVV10 with PAW at 450 eV, in the DFT code. The learned potential PET-MAD searched for the face's reconstruction and the film's placing, and DFT relaxed the lowest that it found, with the ceramic's lower half held and the film's outer layers rigid. There is no dipole correction. Each material's crystal and surface energy, and an insulator's band edges, were calculated once beforehand, and aren't among this design's timed runs.", "check_against_measurements": {"summary": "The work of adhesion was compared with published wetting, mostly read at second hand (Harding 1970, Ogino 1973, Li 1992, Gladkikh 2015, and others). Nearly all is of liquid drops, whose works were divided by 0.78, the median ratio of the liquids' measured tensions to the calculated surface energies. On 46 pairs, changes were 0.73 J/m² off, against 0.84 for predicting none, but changes of substrate alone were no better than predicting none, and Fe, Co and Ni on silica came out about 1 J/m² too low. So the least change is supported only for a change of metal. A single contact angle, fitted to all pairs, does better, at 0.60. Pairs that reacted in the laboratory were left out, though some are allowed here, such as Ti on MgO. The angle was not scored, and the height and the barrier are unchecked. Three pairs that were found later, on Y₂O₃ and BaTiO₃, were missed by 0.4 to 0.6 J/m², and leave those figures nearly as they are. Only 16 of the listed crystals were compared, so the rest are unchecked, as are films of Sb, Bi and compounds.", "properties": {"work of adhesion": {"bar": "missed, with an error in a change of 0.73 J/m² where at most 0.45 was allowed, and 73% of signs right where 80% were needed", "least_change_taken_as_resolved": "0.8 J/m²"}}, "failed": {"a work of adhesion's change between two substrates": "an error in a change of 0.68 J/m², against a bar of 0.45 and 0.60 for predicting no change"}}, "warnings": ["This face's ending names its highest atoms, or an ionic crystal's highest cation, which needn't make up its whole outer plane.", "The film is perfectly ordered, and none of its elements is let gather at a face. Its contact angle is only formal."], "caution": "Some of these results are doubtful; see the notes after them.", "work_of_adhesion_J_per_m2": 0.34, "work_to_part_J_per_m2": 0.34, "work_to_part_before_sides_relax_J_per_m2": 0.85, "work_to_part_by_PET_MAD_J_per_m2": 0.14, "contact_angle_degrees": 146, "metal_surface_energy_J_per_m2": 2.0, "ceramic_surface_energy_mean_of_both_faces_J_per_m2": 0.71, "first_layer_above_highest_ceramic_atom_angstrom": 2.37, "first_layer_to_nearest_ceramic_atom": {"Al–K": {"least_angstrom": 3.37, "mean_angstrom": 3.61}, "Al–F": {"least_angstrom": 1.83, "mean_angstrom": 3.25}, "Al–Mg": {"least_angstrom": 4.98, "mean_angstrom": 5.54}, "Ni–K": {"least_angstrom": 3.73, "mean_angstrom": 3.76}, "Ni–F": {"least_angstrom": 3.52, "mean_angstrom": 3.53}, "Ni–Mg": {"least_angstrom": 5.7, "mean_angstrom": 5.71}}, "in_the_top_angstrom_of_a_cell_of_the_bare_face": "1 F and 1 K", "area_angstrom2": 47.1, "film_principal_strains": [0.04, -0.0194], "angle_as_laid_between_film_shortest_in_plane_bond_and_face_shortest_repeat_degrees": 11.3, "k_mesh": [5, 3, 1], "electron_barrier_with_HSE06_edges_eV": 3.85, "ceramic_HSE06_gap_on_its_mesh_eV": 9.72, "barrier_range_over_the_middle_atoms_eV": 0.76, "barrier_definition": "The bulk's HSE06 conduction edge, lined up on the electrostatic potential at the slab's middle atoms, less the slab's r²SCAN+rVV10 Fermi level. The range is the span of those atoms' line-ups. That span is between single sites of a thin, relaxed slab, and isn't the mean's error. In 173 test designs the innermost atoms alone moved the mean by at most about 0.25 eV.", "bulk_HSE06_and_r2SCAN_edges_seconds_on_16_CPUs": 21, "crystals": ["KMgF₃ is indexed in Pm-3m, with a = 3.962 Å, as DFT relaxed it. It started from the Crystallography Open Database's entry 9006966, which PET-MAD relaxed first.", "NiAl is indexed in Pm-3m, with a = 2.857 Å, as DFT relaxed it. It started from the Crystallography Open Database's entry 9008802, which PET-MAD relaxed first."], "structure_relaxed_by_PET_MAD": {"cell_angstrom": [[3.962, 3.962, 0.0], [-7.924, 3.962, 0.0], [0.0, 0.0, 30.545]], "elements": ["K", "K", "K", "F", "F", "F", "Mg", "Mg", "Mg", "F", "F", "F", "F", "F", "F", "K", "K", "K", "F", "F", "F", "Mg", "Mg", "Mg", "F", "F", "F", "F", "F", "F", "K", "K", "K", "F", "F", "F", "Mg", "Mg", "Mg", "F", "F", "F", "F", "F", "F", "Al", "Al", "Al", "Al", "Ni", "Ni", "Ni", "Ni", "Al", "Al", "Al", "Al", "Ni", "Ni", "Ni", "Ni", "Al", "Al", "Al", "Al", "Ni", "Ni", "Ni", "Ni", "Al", "Al", "Al", "Al", "Ni", "Ni", "Ni", "Ni"], "positions_angstrom": [[-3.903, 3.902, 15.589], [-7.916, 3.956, 15.587], [-0.048, 4.006, 15.577], [-1.981, 1.987, 15.478], [-1.957, 5.921, 15.478], [2.033, 1.919, 16.541], [-1.973, 1.974, 13.553], [-1.978, 5.941, 13.555], [-5.935, 5.937, 13.382], [-3.955, 1.974, 13.469], [-4.009, 5.947, 13.617], [0.06, 1.966, 13.613], [-1.975, 3.956, 13.47], [-5.946, 4.01, 13.616], [1.996, 3.903, 13.618], [-3.93, 3.93, 11.511], [0.003, -0.003, 11.476], [-0.025, 3.986, 11.51], [-1.939, 1.938, 11.547], [-2.02, 5.981, 11.548], [1.985, 1.977, 11.488], [-1.981, 1.981, 9.528], [-1.981, 5.943, 9.528], [1.981, 1.981, 9.528], [-3.962, 1.981, 9.528], [-3.962, 5.943, 9.528], [0.0, 1.981, 9.528], [-1.981, 3.962, 9.528], [-5.943, 3.962, 9.528], [1.981, 3.962, 9.528], [-3.962, 3.962, 7.5], [0.0, 0.0, 7.5], [0.0, 3.962, 7.5], [-1.981, 1.981, 7.549], [-1.981, 5.943, 7.549], [-5.943, 5.943, 7.549], [-1.981, 1.981, 5.614], [-1.981, 5.943, 5.614], [-5.943, 5.943, 5.614], [-3.962, 1.981, 5.5], [-3.962, 5.943, 5.5], [0.0, 1.981, 5.5], [-1.981, 3.962, 5.5], [-5.943, 3.962, 5.5], [1.981, 3.962, 5.5], [-3.901, 7.855, 19.004], [-6.855, 10.81, 18.944], [-1.926, 9.843, 18.352], [-8.874, 8.867, 18.954], [-3.446, 5.361, 19.042], [-6.395, 8.316, 19.037], [-1.408, 7.399, 19.042], [-4.363, 10.35, 19.038], [-2.417, 6.369, 20.982], [-5.382, 9.334, 20.981], [-0.43, 8.344, 20.995], [-7.368, 7.358, 20.992], [-4.907, 6.844, 21.005], [-7.862, 9.834, 21.039], [-2.891, 8.86, 21.004], [-5.88, 11.813, 21.04], [-3.894, 7.846, 23.024], [-6.866, 10.818, 23.024], [-1.913, 9.827, 23.024], [-8.847, 8.837, 23.024], [-3.399, 5.37, 23.024], [-6.37, 8.341, 23.024], [-1.418, 7.351, 23.024], [-4.389, 10.322, 23.024], [-2.408, 6.36, 25.045], [-5.38, 9.332, 25.045], [-0.427, 8.341, 25.045], [-7.361, 7.351, 25.045], [-4.885, 6.856, 25.045], [-7.856, 9.827, 25.045], [-2.904, 8.837, 25.045], [-5.875, 11.808, 25.045]]}, "structure_relaxed_by_DFT": {"cell_angstrom": [[3.962, 3.962, 0.0], [-7.924, 3.962, 0.0], [0.0, 0.0, 30.545]], "elements": ["K", "K", "K", "F", "F", "F", "Mg", "Mg", "Mg", "F", "F", "F", "F", "F", "F", "K", "K", "K", "F", "F", "F", "Mg", "Mg", "Mg", "F", "F", "F", "F", "F", "F", "K", "K", "K", "F", "F", "F", "Mg", "Mg", "Mg", "F", "F", "F", "F", "F", "F", "Al", "Al", "Al", "Al", "Ni", "Ni", "Ni", "Ni", "Al", "Al", "Al", "Al", "Ni", "Ni", "Ni", "Ni", "Al", "Al", "Al", "Al", "Ni", "Ni", "Ni", "Ni", "Al", "Al", "Al", "Al", "Ni", "Ni", "Ni", "Ni"], "positions_angstrom": [[-3.902, 3.902, 15.63], [-7.919, 3.957, 15.61], [-0.053, 4.015, 15.616], [-1.995, 1.996, 15.46], [-1.959, 5.922, 15.458], [2.028, 1.926, 16.545], [-1.976, 1.976, 13.552], [-1.98, 5.942, 13.551], [-5.939, 5.938, 13.397], [-3.958, 1.976, 13.436], [-4.008, 5.949, 13.585], [0.054, 1.968, 13.591], [-1.977, 3.958, 13.436], [-5.95, 4.007, 13.585], [1.994, 3.908, 13.592], [-3.934, 3.934, 11.534], [0.002, -0.002, 11.508], [-0.024, 3.986, 11.532], [-1.934, 1.934, 11.534], [-2.023, 5.985, 11.533], [1.982, 1.98, 11.488], [-1.981, 1.981, 9.528], [-1.981, 5.943, 9.528], [1.981, 1.981, 9.528], [-3.962, 1.981, 9.528], [-3.962, 5.943, 9.528], [0.0, 1.981, 9.528], [-1.981, 3.962, 9.528], [-5.943, 3.962, 9.528], [1.981, 3.962, 9.528], [-3.962, 3.962, 7.5], [0.0, 0.0, 7.5], [0.0, 3.962, 7.5], [-1.981, 1.981, 7.549], [-1.981, 5.943, 7.549], [-5.943, 5.943, 7.549], [-1.981, 1.981, 5.614], [-1.981, 5.943, 5.614], [-5.943, 5.943, 5.614], [-3.962, 1.981, 5.5], [-3.962, 5.943, 5.5], [0.0, 1.981, 5.5], [-1.981, 3.962, 5.5], [-5.943, 3.962, 5.5], [1.981, 3.962, 5.5], [-3.902, 7.853, 18.976], [-6.859, 10.81, 18.924], [-1.926, 9.84, 18.378], [-8.871, 8.861, 18.934], [-3.442, 5.364, 19.036], [-6.39, 8.32, 19.036], [-1.414, 7.394, 19.035], [-4.368, 10.343, 19.037], [-2.422, 6.374, 20.962], [-5.379, 9.33, 20.963], [-0.429, 8.343, 20.972], [-7.371, 7.361, 20.971], [-4.916, 6.837, 20.966], [-7.862, 9.834, 21.002], [-2.885, 8.868, 20.966], [-5.882, 11.814, 21.002], [-3.897, 7.848, 22.991], [-6.868, 10.82, 22.991], [-1.916, 9.83, 22.991], [-8.849, 8.839, 22.991], [-3.401, 5.372, 22.991], [-6.373, 8.344, 22.991], [-1.42, 7.353, 22.991], [-4.392, 10.325, 22.991], [-2.411, 6.363, 25.012], [-5.382, 9.334, 25.012], [-0.43, 8.344, 25.012], [-7.363, 7.353, 25.012], [-4.887, 6.858, 25.012], [-7.859, 9.83, 25.012], [-2.906, 8.839, 25.012], [-5.878, 11.811, 25.012]]}, "notes_on_the_results": {"warnings": ["This interface has reacted: the film has pulled 1 F out of place, breaking each one's shortest bond to the ceramic. So these works are not those of an intact interface.", "The ceramic's highest atom, from which the height is taken, is one F that stands 1.07 Å higher than the top of the bare face. It needn't have risen alone."]}, "run_times": ["search of a film's placings with PET-MAD (77 atoms): 59 s on 16 vCPUs (AMD EPYC).", "r²SCAN+rVV10 relaxation of a slab, 5 runs (32 to 77 atoms): 31 to 203 s each on 16 vCPUs (AMD EPYC).", "r²SCAN+rVV10 levels of a slab (77 atoms): 47 s on 16 vCPUs (Intel Xeon)."]}